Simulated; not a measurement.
{"formula": "CaLaCoFeO6", "space_group": "Pc", "property": "band gap", "method": {"name": "HSE06, without phonons or spin–orbit coupling", "program": "dft", "known_error": "In our tests on 44 magnetic insulators of 3d metals, HSE06 missed the measured gap, mostly an edge of absorption, by 0.7 eV on average, and was usually too wide."}, "notes": ["The least direct gap is taken within one spin.", "HSE06 can hold up moments and open a false gap in a compound that is really a metal, as many with one d electron or a mixed valence are.", "Coordinates of k are in the reciprocal axes of the conventional cell.", "The remaining notes are on the crystal's structure and ground state.", "r²SCAN+U can choose the wrong magnetic order, or give one to a crystal that really has none."], "values": {"band_gap_eV": 1.22, "gap_type": "indirect", "valence_top_at": "zone-boundary point k = (0.5, 0, 0)", "conduction_bottom_at": "Γ", "least_direct_gap_eV": 1.82, "least_direct_gap_at": "zone-boundary point k = (0.5, 0, 0)", "sizes_of_the_largest_moments_within_atomic_spheres_μB": {"Fe": 3.88, "Co": 1.41}}, "structure": {"cell": {"a": 5.405, "b": 5.401, "c": 9.337, "beta": 125.3}, "sites": [["Ca", "2a", 0, 0.2177, 0], ["La", "2a", 0.4889, 0.2695, 0.4996], ["Co", "2a", 0.2425, 0.2502, 0.7498], ["Fe", "2a", 0.7419, 0.2511, 0.249], ["O", "2a", 0.052, 0.0218, 0.2802], ["O", "2a", 0.4198, 0.4724, 0.2135], ["O", "2a", 0.482, 0.028, 0.7188], ["O", "2a", 0.5573, 0.2579, -0.0048], ["O", "2a", 0.9389, 0.2381, 0.5037], ["O", "2a", 1.0023, 0.4648, 0.7863]], "relaxed_in": "r²SCAN+U (U = 2.3 eV on Co and 2.5 eV on Fe)", "starting_structure": "a calculated one from the Materials Project"}, "ground_state": {"method": "r²SCAN+U", "program": "dft", "energy_above_hull_meV_per_atom": 19, "band_gap_eV": 0.49, "magnetic_order": "ferromagnetic"}, "notes_on_the_results": {"notes": ["Both edges belong to the majority spin."]}, "run_times": {"this_property": ["HSE06 single point with band energies (20 atoms, 32 k-points, bands at 6 k-points, spin-polarised): 2.4 min on 16 vCPUs (AMD EPYC)."]}}